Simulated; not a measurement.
{"formula": "Y3Al5O12", "space_group": "Ia-3d", "property": "the optical frequencies, with the atoms that move in each", "method": {"name": "lattice dynamics at Γ, starting from the crystal as relaxed in rev-vdW-DF2", "program": "VASP 6.6.1", "run_in": "rev-vdW-DF2", "as_run": ["VASP calculated the vibrations at Γ from displacements in rev-vdW-DF2, for the relaxed crystal."], "in_general": "The harmonic frequencies at the zone centre of the primitive cell are calculated in the ground state's own method and magnetic order, for a metal or an insulator. They leave out the longitudinal shift, anharmonicity and the rest of the zone, so they can't show that a crystal is stable. Against 15 or more crystals' measurements, r²SCAN's and HSE06's highest frequency was typically 2 or 3% off, more if soft. Our DFT code gives the force constants, or VASP the forces on displaced atoms, from which our own scripts take them. The scripts impose the crystal's symmetry and the acoustic sum rule, and find the modes."}, "notes": ["VASP calculated the vibrations at Γ from displacements in rev-vdW-DF2, for the relaxed crystal."], "structure": {"cell": {"a": 12.052}, "sites": [["Y", "24c", 0.125, 0, 0.25], ["Al", "16a", 0, 0, 0], ["Al", "24d", 0.375, 0, 0.25], ["O", "96h", 0.0304, 0.0511, 0.649]], "relaxed_in": "rev-vdW-DF2", "starting_structure": "a measured one from the Crystallography Open Database"}, "values": {"lowest_optical_vibration_at_Γ_in_cm⁻¹": 118, "highest_vibration_at_Γ_without_the_longitudinal_shift_in_cm⁻¹": 845}, "notes_on_the_results": {"notes": ["Optical vibrations at Γ in cm⁻¹, each with the element that has the largest share of its kinetic energy: 118 (×3, 82% Y), 129 (×3, 88% Y), 138 (×3, 94% Y), 138 (×3, 92% Y), 144 (×3, 91% Y), 156 (×3, 60% Y), 157 (×2, 68% Y), 163 (49% Y), 170 (×3, 36% Y), 171 (76% Y), 181 (×3, 70% Y), 209 (×3, 72% Y), 211 (×3, 38% Al), 211 (×2, 62% Y), 213 (×3, 45% Y), 216 (×3, 45% Al), 233 (×3, 48% O), 250 (×2, 39% Al), 251 (×3, 62% O), 253 (×3, 43% Y), 254 (60% O), 269 (×3, 65% Al), 274 (×3, 50% O), 281 (×3, 62% O), 283 (×3, 80% O), 293 (×3, 91% O), 298 (×3, 73% O), 304 (×2, 100% O), 309 (56% O), 317 (×3, 46% Al), 319 (86% O), 321 (×3, 55% O), 327 (×2, 55% Al), 328 (×2, 74% O), 344 (×3, 67% O), 353 (×3, 84% O), 354 (×2, 89% O), 357 (100% O), 358 (×3, 54% O), 359 (×3, 69% O), 366 (×3, 76% O), 370 (×3, 93% O), 372 (×3, 80% O), 374 (87% O), 378 (×3, 57% O), 385 (×2, 83% O), 388 (54% Al), 394 (×3, 94% O), 400 (×3, 81% O), 413 (63% O), 421 (×3, 54% O), 423 (×3, 65% O), 424 (×3, 70% O), 425 (×2, 53% O), 429 (×2, 64% O), 429 (68% O), 433 (×3, 92% O), 441 (×3, 67% Al), 454 (×3, 92% O), 455 (×3, 66% O), 458 (82% Al), 460 (×3, 66% Al), 494 (×3, 90% O), 498 (68% O), 500 (×3, 56% Al), 503 (×2, 90% O), 509 (×2, 81% O), 513 (×2, 81% O), 519 (×3, 92% O), 525 (×3, 96% O), 539 (100% O), 548 (×3, 61% O), 550 (×3, 70% O), 562 (×3, 72% O), 575 (×3, 83% O), 590 (×2, 75% O), 629 (71% O), 670 (×3, 66% O), 682 (×3, 65% O), 682 (×3, 66% O), 686 (×3, 73% O), 694 (×2, 100% O), 708 (×3, 92% O), 709 (×3, 60% O), 711 (×3, 66% O), 734 (×3, 70% O), 734 (×2, 82% O), 740 (99% O), 742 (×2, 62% O), 744 (×2, 54% O), 759 (100% O), 764 (×3, 82% O), 773 (×3, 65% O), 773 (×3, 78% O), 826 (68% O), 837 (×3, 67% O), 845 (59% O). In a polar crystal these are the transverse frequencies.", "Each element's frequency in cm⁻¹, if one of its atoms moved in every primitive cell, all in step, with the other atoms held, as a root mean square over sites and directions: Y 212, Al 479 and O 503. The root mean square of all the frequencies at Γ, with the three acoustic ones as zero, is 465 cm⁻¹."]}, "run_times": {"this_calculation": ["VASP, rev-vdW-DF2 forces in one displaced cell for Γ phonons, 16 runs (80 atoms, 3×3×3 k-mesh): 40 to 80 min each on 16 vCPUs (AMD EPYC), summing to 16 h."]}}